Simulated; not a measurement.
{"fragment": "Co(CO)3(NO)", "formula": "CoC3NO4", "covered_by": "Cl*, 9 in the cell, or 8.1 a nm²", "face": "CoSi₂(111)", "about": "Part of a network of reactions for the thermal atomic layer deposition of CoSi2 on itself. The slab was cut from the crystal at rev-vdW-DF2's lattice (a = 5.349 Å), and is 10.7 Å thick, with its lowest 50% of atoms held and Si outermost. In rev-vdW-DF2 it had the lowest surface energy of 18 endings of 9 low-index faces that aren't polar, each in its smallest cell, at chemical potentials midway between those of the film's equilibria with its two neighbouring solids. In rev-vdW-DF2's tests of this slab with Cl, CO and an adatom, a finer k-mesh than the energies' moved an energy of adsorption by up to 0.02 eV (1.6%), a wider cell (where the site was the same) by 0.01 eV (1.2%), and more held layers by 0.09 eV (7.5%), where the percentages are of those energies' mean size.", "method": "Plane-wave PAW DFT in our DFT code. rev-vdW-DF2 made the structures and vibrations, from starts that learned potentials proposed, and r²SCAN+rVV10, optB88-vdW and RPBE are single points on those structures. optB88-vdW is close kin to rev-vdW-DF2, so their agreement shows little. RPBE has no dispersion, so it binds large fragments too weakly, to the slab and to each other. A star marks what is adsorbed. Energies are electronic, with no zero-point energy unless they say so. PET-MAD ran with D3 dispersion. The slab is Co36Si72, with its lowest 54 atoms held, in a cell of 1.12 nm² by 32.5 Å, with a dipole correction. Its k-mesh is 2×2 shifted for structures and 3×3 shifted for energies, which are extrapolated from a Gaussian smearing of 0.2 eV. Each energy had a search for lower electronic states. rev-vdW-DF2's also tested for a magnet, and the other methods have spin only where it found one. In a bond or a structure the slab's atoms are marked (s) and the layer's (l), and z is from the slab's highest atom under the layer alone. Atoms count as bonded within 1.22 times the sum of their covalent radii plus 0.1 Å, and hollows of different stacking aren't told apart. Wavenumbers are with the slab held still, so by the reduced mass the stretch of a bond to one of its atoms is too low, by up to about half where that atom is much the lighter. The layer is held still too, so the stretch of a heavy atom's bond to one of its light atoms can be several times too low. The layer's copies are spectators, and whatever the equation names is added to them. Every structure has that same count, which stay whole on the slab but are arranged anew, and its energy is taken against the layer alone, as its own search arranged it, which needn't be the lowest way. What is added can squeeze the spectators into the rest of a small cell, which can cost more than on a wide face at this coverage. Only a metal atom that is added, bare or in a complex, may bond to spectators, and not if one of its ligands is their like. Any other bond to one counts as another species, and so as another step. Whether such a layer would form, or last at a process's temperature, isn't tested here.", "the_layer_alone_in_rev-vdW-DF2": {"copies_by_their_bonds": {"Cl to 1 Si": 9}, "it_rebuilds_the_face": "It moves atoms of the slab by up to about 0.9 Å."}, "known_errors": ["Against 9 binding energies of H, O and small molecules on Ru, Rh and Ir, derived from measurements, the mean absolute error was 0.33 eV (29% of the mean size) in rev-vdW-DF2, 0.49 (43%) in r²SCAN+rVV10, 0.33 (29%) in optB88-vdW and 0.29 (25%) in RPBE. In rev-vdW-DF2, all of them were too strong. RPBE's error is mostly that of NH₃ and two alkanes, which it binds too weakly or not at all. In rev-vdW-DF2, 7 differences between them of over 0.2 eV (0.61 on average) were 25% off, and 100% had the right sign. So rev-vdW-DF2 missed our pass mark (0.2 eV and 25%, with differences under 50% off and 85% right in sign). Trends between faces are barely tested. No measured case had a halogen, a precursor or a large ligand, or was on Mo or a compound.", "In all 26 whole reactions that were checked against tabulated enthalpies (of metal halides, carbonyls and RuO₄), all four methods put the way from the gaseous precursor to the film too far uphill, by a mean 1.6 to 1.9 eV a molecule (47% to 57% of the mean size). Their spread doesn't show this error, and how it's shared among the steps is unknown.", "That check is of clean faces. Among spectators only two values were checked, water's binding among O on Ru and CO's barrier to burning among O on Rh (with 0.44 of a layer, against the measured 0.5), and the mean absolute error was 0.18 eV (20% of the mean size) in rev-vdW-DF2, 0.33 (37%) in r²SCAN+rVV10, 0.18 (21%) in optB88-vdW and 0.27 (30%) in RPBE. These are too few for a pass.", "A lower arrangement may exist. A fragment that is no step's reactant has seldom had such a start.", "Of 161 random states and tops on covered faces, a search twice as long from another seed found one lower by over 0.1 eV for 29 (18%), by 1.12 eV at most, and only a higher one for 25. It found one for 1 of the 2 that had none.", "In 14 random cases with no spin in the narrower cells, VASP's r²SCAN+rVV10 gave the saddles' heights over their two ends within 0.008 eV of this program's on average (1.0% of their mean size), and 0.04 eV at worst."], "search": "The learned potential PET-MAD relaxed 112 starts, and then 64 changes to the lowest. The starts brought the free molecule down onto the layer or into a hole in it, or took its poses from the clean face, so a lower form may lie behind a barrier. Another learned potential relaxed the lowest again. DFT relaxed 4 of the proposed structures.", "reaction": "Co(CO)3(NO)(g) → Co(CO)3(NO)*", "its_energy_eV": {"covered": {"rev-vdW-DF2": -0.29, "r²SCAN+rVV10": -0.35, "optB88-vdW": -0.43, "RPBE": 0.13, "range": "0.56 eV, 187% of their mean size (0.14 eV without RPBE)", "signs": "differ, but only by RPBE's"}, "clean": {"rev-vdW-DF2": -0.39, "r²SCAN+rVV10": -0.46, "optB88-vdW": -0.52, "RPBE": 0.21}}, "rise_from_the_clean_face_eV": {"rev-vdW-DF2": 0.1, "r²SCAN+rVV10": 0.11, "optB88-vdW": 0.09, "RPBE": -0.08, "range": "0.19 eV, of values near zero (0.02 eV without RPBE)", "signs": "differ, but only by RPBE's"}, "in_rev-vdW-DF2": {"bonded": "it lies clear of the slab", "bonded_on_the_clean_face": "no bond to the slab", "bonds_to_the_slab_Å": "none, and the nearest contact is 5.17 Å", "own_bonds_Å": {"Co1–C2": 1.8, "C2–O3": 1.15, "Co1–C4": 1.79, "C4–O5": 1.15, "Co1–C6": 1.8, "C6–O7": 1.15, "Co1–N8": 1.65, "N8–O9": 1.16}, "bader_charge_e": -0.0, "bader_charges_e": {"Co1": 0.75, "C2": 0.95, "O3": -1.11, "C4": 0.95, "O5": -1.11, "C6": 0.95, "O7": -1.11, "N8": 0.1, "O9": -0.37}, "work_function_eV": {"the_layer_alone": 5.96, "with_it": 6.01}, "wavenumbers_cm-1": "6 10 16 31 32 35 60 69 82 85 90 301 302 328 435 481 485 497 514 518 599 601 634 1836 2008 2021 2074", "to_the_nearest_spectators_Å": ["O9–Cl(l) 3.28", "O7–Cl(l) 3.30", "O3–Cl(l) 3.31"], "structure_Å": "Co1 0.00 0.00 5.73; C2 1.58 -0.71 5.25; O3 2.59 -1.18 4.96; C4 0.16 0.10 7.51; O5 0.25 0.15 8.66; C6 0.19 1.72 5.25; O7 0.29 2.83 4.96; N8 -1.36 -0.78 5.20; O9 -2.32 -1.34 4.87; Cl(l) -3.77 -2.19 2.05; Cl(l) 0.02 4.37 2.05; Cl(l) 3.80 -2.19 2.05"}, "notes_on_the_results": {"doubts": ["Co(CO)3(NO)*, with the layer, moves an atom of the slab by about 0.93 Å, so it doesn't simply lie on the face as that was cut."]}, "run_times": ["a search for a fragment's layers with the learned potential PET-MAD (126 atoms): 2,509 s on 16 vCPUs (AMD EPYC).", "anneals by molecular dynamics, and relaxations with a learned potential, and not DFT (117 atoms): 111 s on one shared H100.", "relaxations with a learned potential, and not DFT, 2 runs (117 to 126 atoms): 1 to 2 s each on one shared H100.", "rev-vdW-DF2 relaxation of a slab in our DFT code, 6 runs (117 to 126 atoms): 76 to 1,342 s each on 16 vCPUs (AMD EPYC, Intel Xeon).", "rev-vdW-DF2 single point on a slab in our DFT code, with a search for lower electronic states, 4 runs (117 to 126 atoms): 26 to 644 s each on 16 vCPUs (AMD EPYC, Intel Xeon).", "a search for a fragment's poses with the learned potential PET-MAD (117 atoms): 1,436 s on 16 vCPUs (AMD EPYC).", "a search for a fragment's poses among spectators with the learned potential PET-MAD (126 atoms): 828 s on 16 vCPUs (Intel Xeon).", "r²SCAN+rVV10 single point on a slab in our DFT code, with a search for lower electronic states, 2 runs (117 to 126 atoms): 211 to 589 s each on 16 vCPUs (AMD EPYC, Intel Xeon).", "optB88-vdW single point on a slab in our DFT code, with a search for lower electronic states, 2 runs (117 to 126 atoms): 54 to 161 s each on 16 vCPUs (AMD EPYC, Intel Xeon).", "RPBE single point on a slab in our DFT code, with a search for lower electronic states, 2 runs (117 to 126 atoms): 59 to 363 s each on 16 vCPUs (AMD EPYC, Intel Xeon).", "rev-vdW-DF2 force constants of an adsorbate by finite differences in our DFT code, 2 runs (126 atoms): 578 to 589 s each on 16 vCPUs (AMD EPYC, Intel Xeon)."]}